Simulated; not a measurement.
{"formula": "Hf3N4", "space_group": "Fd-3m", "property": "electric field gradients and quadrupole couplings", "method": {"name": "r²SCAN", "program": "dft", "known_error": "In our tests on 74 crystals, 83 quadrupole couplings of various elements lay typically 10% from the measured ones, and within 25% four times in five, though small ones can be far off."}, "notes": ["The gradients are for atoms at rest. Vzz is the tensor's principal value of largest size. A coupling is the size of eQVzz/h, for the isotope's tabulated quadrupole moment Q (Stone, IAEA, INDC(NDS)-0833, 2021). A site's number counts its element's sites in the structure's order.", "Spin–orbit coupling is left out, which can move the gradients at and beside Hf. In our tests it moved some heavy elements' by next to nothing, and Bi's in Bi₂Se₃ by over half.", "The remaining notes are on the crystal's structure and ground state.", "The gap in r²SCAN is typically 20 to 30% too narrow, by our tests."], "caution": "The crystal's structure or ground state is in some doubt; see the notes after the results.", "structure": {"origin_choice": 2, "cell": {"a": 9.042}, "sites": [["Hf", "8a", 0.125, 0.125, 0.125], ["Hf", "16d", 0.5, 0.5, 0.5], ["N", "32e", 0.2577, 0.2577, 0.2577]], "relaxed_in": "r²SCAN", "starting_structure": "a calculated one from the Alexandria database"}, "values": {"sites": {"Hf1": {"Vzz_1e21_V_per_m2": 0.0}, "Hf2": {"Vzz_1e21_V_per_m2": -7.13, "asymmetry": 0.0, "isotope": "177Hf", "quadrupole_coupling_size_MHz": 581, "highest_NQR_line_MHz": 124}, "N": {"Vzz_1e21_V_per_m2": -0.094, "asymmetry": 0.0, "Vzz_axis": "along ⟨111⟩ (towards a neighbouring Hf)", "isotope": "14N", "quadrupole_coupling_size_MHz": 0.047, "highest_NQR_line_MHz": 0.035}}}, "ground_state": {"method": "r²SCAN", "program": "dft", "energy_above_hull_meV_per_atom": 17, "magnetic_order": "none"}, "notes_on_the_results": {"notes": ["Among the atoms of N, Vzz lies along 4 different directions.", "By Löwdin's projections, N's p orbital along the axis of Vzz holds 1.42 electrons, and the two across it 1.45 each on average. These counts move charge from anions to cations, so they compare only between sites with like neighbours, and to about 0.03 electron. In our tests an imbalance of under 0.2 electron followed the gradient poorly.", "The remaining notes are on the crystal's structure and ground state.", "The crystal lies 17 meV per atom above another structure of this formula, one from OQMD in space group C2/m."]}, "run_times": {"this_property": ["r²SCAN single point with electric field gradients (14 atoms, 6×6×6 k-mesh): 11 s on 4 vCPUs (AMD EPYC).", "r²SCAN single point (14 atoms, 6×6×6 k-mesh): 14 s on 4 vCPUs (AMD EPYC).", "Together these used 1.7 vCPU-minutes."]}}